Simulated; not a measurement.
{"formula": "CaPaCl6", "space_group": "C2/m", "property": "magnetic ordering temperature, exchange couplings and magnons", "method": {"name": "r²SCAN+rVV10 fit to collinear orders' energies, with a classical Monte Carlo", "program": "The DFT code and UppASD 6.0.2", "known_error": "Our tests had too few crystals with such spins to give its error."}, "notes": ["These values belong to the calculated collinear order, which may well not be the real one, and another order would have others.", "The couplings are from the energies of collinear orders, with the relaxed crystal held. 16 runs were made, in cells of up to 32 atoms. The k-meshes have 16 to 32 points.", "The Curie–Weiss temperature is much rougher than an ordering temperature, and can have the wrong sign where couplings compete.", "With the same couplings, quantum spins S would have mean-field and Curie–Weiss temperatures (S + 1)/S times as large as these classical ones.", "The remaining notes are on the crystal's structure and ground state.", "Few compounds of Pa have been made, so a missing competing phase is likelier than usual.", "A partly filled 5f shell has several states in r²SCAN, and a calculation can end in one that is up to 0.1 eV per atom above the lowest, with another gap and another ranking of the magnetic orders.", "r²SCAN puts the filled 5f levels of protactinium too high and the empty ones too low, so the real gap may be much wider than r²SCAN's, as it was by 1.5 to 2 eV in our tests of three dioxides.", "With spin–orbit coupling a gap in r²SCAN+rVV10 is usually too narrow, so it needn't be nearer the real one than the gap without.", "r²SCAN+rVV10 can choose the wrong magnetic order, or give one to a crystal that really has none."], "caution": "Some of these results are doubtful; see the notes after them.", "values": {"curie_temperature_K": null}, "structure": {"cell": {"a": 6.723, "b": 10.93, "c": 6.712, "beta": 105.83}, "sites": [["Ca", "2a", 0, 0, 0], ["Pa", "2d", 0, 0.5, 0.5], ["Cl", "4i", 0.2475, 0, 0.7399], ["Cl", "8j", 0.2395, 0.3368, 0.7474]], "relaxed_in": "r²SCAN+rVV10", "starting_structure": "a calculated one from the Open Quantum Materials Database"}, "ground_state": {"method": "r²SCAN+rVV10", "program": "dft", "energy_above_hull_meV_per_atom": 39, "magnetic_order": "ferromagnetic", "kind_of_order_is_decided_in_this_method": false}, "notes_on_the_results": {"notes": ["Because of the f moments of Pa, none of the figures below is given as a value.", "They are fitted to E = −Σ J e·e over pairs of unit vectors, so a positive J favours parallel spins. There are 5 couplings, out to 8.6 Å, which take in those of longer bonds. The fit misses the energies by 0.00 meV per spin, where those energies span 0.09 meV per spin. The spins are Pa 1.0 μB, by the orders' net moments. Spin–orbit coupling is left out, and the functional describes the f moments of Pa badly, so what follows may be far from the truth.", "The chief couplings in meV, each with the first atom's number of such neighbours: Pa–Pa +0.02 (4 at 6.42 Å), +0.01 (4 at 6.72 Å), −0.01 (2 at 8.10 Å), 0.00 (4 at 8.60 Å).", "All of one atom's couplings add up to: Pa +0.08 meV.", "Cooled in UppASD, the model ends in another collinear order, 0.02 meV per spin below this order. That gain is 33.4% of the cooled state's energy. In that state the Pa–Pa pairs at 6.72 Å that are parallel in this order have a mean cosine of 0.00, and the Pa–Pa pairs at 8.10 Å that are parallel in this order have a mean cosine of −1.00.", "In a classical Monte Carlo (UppASD) the cooled state orders at 0.31 K, against 0.44 K in mean field. That state isn't the collinear order that was calculated. The Curie–Weiss temperature is +0.30 K for these classical spins.", "The remaining notes are on the crystal's structure and ground state.", "Another structure of this formula, one from Alexandria in space group R-3, lies 16 meV per atom below the crystal.", "The ground state's moments on protactinium are the spins alone, without the orbital moments that spin–orbit coupling brings. The real moments on protactinium, and their order, may be quite different, or they may vanish.", "The magnetic order is undecided, since the lowest states are too close to rank with confidence.", "The gap depends on the order: in r²SCAN+rVV10 and on the same k-points, another state, with opposed spins and no net moment, has a gap that is 0.07 eV wider."]}, "run_times": {"this_property": ["r²SCAN+rVV10 single point, 16 runs (spin-polarised): from 6 s (16 atoms, 24 k-points) to 30 s (32 atoms, 16 k-points) on 16 vCPUs, summing to 3.5 min.", "UppASD, classical Heisenberg Monte Carlo temperature scan with the model's ground state (1 spin and 7 couplings per cell, supercells of some thousands of spins): 26 s on 16 vCPUs (AMD EPYC).", "Together these used 63 vCPU-minutes."]}}